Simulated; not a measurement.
{"formula": "Hf2In2C", "space_group": "R-3m", "property": "orbital make-up of the electronic states", "method": {"name": "r²SCAN, with Löwdin's projections of the states", "program": "our DFT code", "known_error": "In our tests on 61 crystals, our DFT code and VASP agreed within 0.05 eV on a centre and 1 point on a share nine times in ten, but another choice of orbitals often changes a share by 10 to 60% of itself, and typically moves a centre by 0.1 eV, or by 0.3 for an early metal's d and 0.7 for a metal's p."}, "notes": ["Our DFT code projects the states on free atoms' orbitals, made orthogonal by Löwdin's method, and our own script averages over energy, so counts and shares are approximate.", "A shell's centre is the mean energy of the middle 80% of its filled states, over all its element's atoms, and its marks are the means around their 10% and 90% points. Its count includes its share of the bonds, so a formally empty shell has one too.", "Energies are from the Fermi level, and states are counted down to −17 eV. A shell may have gaps between its marks, so its centre is a mean and needn't be a level. Weight in a distant band can pull a mark far out, and the centre too.", "Densities of states are of both spins, and are converged to about 5%, except beside narrow peaks and in dips. Those at the Fermi level are averaged over about 0.1 eV, so beside a steep edge they take in its tail.", "The rest of the states lies in shells that aren't named, such as most elements' outer s, or in no orbital, as between the atoms. Most metals' empty p shells aren't projected on, so their neighbours' counts and shares take in part of that weight.", "These states are calculated without spin–orbit coupling, which would split Hf 5d and In 5p."], "values": {"filled_shells": {"Hf 5d": {"electrons_per_atom": 2.9, "centre_eV": -2.85, "lower_mark_eV": null, "upper_mark_eV": -0.6}, "In 5s": {"electrons_per_atom": 1.1, "centre_eV": -5.29, "lower_mark_eV": -8.2, "upper_mark_eV": -2.2}, "In 5p": {"electrons_per_atom": 2.0, "centre_eV": -2.73, "lower_mark_eV": null, "upper_mark_eV": -0.5}, "C 2p": {"electrons_per_atom": 3.3, "centre_eV": -3.72, "lower_mark_eV": -5.4, "upper_mark_eV": -2.6}}, "states_at_the_fermi_level_per_eV_per_atom": 0.33, "mean_states_per_eV_per_atom_in_ranges_from_the_fermi_level": {"−1.5 to 0 eV": 0.49, "−0.3 to 0 eV": 0.38, "0 to 0.3 eV": 0.34, "0 to 1.5 eV": 0.34}, "shares_at_the_fermi_level_percent": {"Hf 5d": 53, "In 5p": 35, "In 5s": 5, "C 2p": 3, "the rest": 4}, "states_at_the_fermi_level_per_eV_per_atom_of_its_element": {"Hf 5d": 0.44, "In 5s": 0.038, "In 5p": 0.29, "C 2p": 0.057}}, "structure": {"cell": {"a": 3.331, "c": 30.341}, "sites": [["Hf", "6c", 0, 0, 0.2935], ["In", "6c", 0, 0, 0.4539], ["C", "3a", 0, 0, 0]], "relaxed_in": "r²SCAN", "starting_structure": "a calculated one from the Alexandria database"}, "ground_state": {"method": "r²SCAN", "program": "our DFT code", "energy_above_hull_meV_per_atom": 34, "magnetic_order": "none"}, "notes_on_the_results": {"notes": ["Part of Hf 5d lies far down, among the s bands, which pull its lower mark down to −8.0 eV, so that isn't given as a value.", "Part of In 5p lies far down, among the s bands, which pull its lower mark down to −7.0 eV, so that isn't given as a value.", "Within 1.5 eV of the Fermi level the density of states, per eV and atom and averaged over about 0.1 eV, is highest (0.73) at the lower end of that range. Within 1.5 eV of the Fermi level it is lowest (0.24) at +1.15 eV."]}, "run_times": {"this_property": ["Our DFT code, r²SCAN single point with density of states (5 atoms, 12×12×12 k-mesh, 23×23×23 k-mesh for the density of states): 41 s on 16 vCPUs (Intel Xeon)."]}}